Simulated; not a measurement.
{"formula": "Ba2SrMg", "space_group": "P4mm", "property": "plasma frequency and Fermi velocity", "method": {"name": "r²SCAN", "program": "The DFT code and BoltzTraP2 26.3.1", "known_error": "In our tests on 28 metals, its plasma frequencies missed the measured ones by 13% in the median and were mostly too high, most of all in the magnets Fe and FeSn, at 1.7 and 2.6 times the measured."}, "notes": ["BoltzTraP2 interpolated the bands from 105 irreducible k-points. The sums over the Fermi surface are at 300 K, without spin–orbit coupling. The plasma frequency is Drude's, unscreened. All electrons are taken to have one mean free path λ, which isn't calculated. Correlations that make electrons heavier are left out.", "These are the figures of the magnetic order that is given, and can change much with that order."], "caution": "The crystal's structure or ground state is in some doubt; see the notes after the results.", "structure": {"cell": {"a": 4.358, "c": 11.042}, "sites": [["Ba", "1a", 0, 0, 0], ["Ba", "1b", 0.5, 0.5, 0.3252], ["Sr", "1a", 0, 0, 0.6299], ["Mg", "1b", 0.5, 0.5, 0.8028]], "relaxed_in": "r²SCAN", "starting_structure": "a calculated one from the Alexandria database"}, "values": {"plasma_frequency_eV": 2.19, "rms_fermi_velocity_1e5_m_per_s": 3.27, "resistivity_times_mean_free_path_1e-16_ohm_m2": 37.5, "lowest_plasma_frequency_eV": 1.27, "highest_plasma_frequency_eV": 2.52, "resistivity_times_mean_free_path_along_best_axis_1e-16_ohm_m2": 30.2, "resistivity_times_mean_free_path_along_worst_axis_1e-16_ohm_m2": 72.6}, "ground_state": {"method": "r²SCAN", "program": "dft", "energy_above_hull_meV_per_atom": 32, "magnetic_order": "ferromagnetic", "kind_of_order_is_decided_in_this_method": false}, "notes_on_the_results": {"notes": ["The plasma frequency is 2.52 eV in the ab plane and 1.27 along c, with a root mean square of 2.19.", "The resistivity times λ is 30.2 × 10⁻¹⁶ Ω m² in the ab plane and 72.6 along c, with a harmonic mean of 37.5.", "The mean plasma frequency is 1.68 eV for the majority spin and 1.40 eV for the minority spin, which add in squares. In these sums the two spins have 0.61 and 0.29 states per eV and atom, with root-mean-square velocities of 3.05 and 3.68 × 10⁵ m/s. With one relaxation time, the current's spin polarisation is 18%, in favour of the majority spin.", "The remaining notes are on the crystal's structure and ground state.", "Another structure of this formula, one from Alexandria in space group P4/mmm, lies 6 meV per atom below the crystal.", "The magnetic order is undecided, since a rougher run with opposed spins, which are slight within the atomic spheres, ended near or below parallel spins and wasn't followed up. DFT often gives a metal weak moments that the real one lacks, so this one's may not be real."]}, "run_times": {"this_property": ["r²SCAN single point with band energies, 3 runs (4 atoms, 968 k-points, spin-polarised): from 28 s (bands at 50 k-points) to 40 s (bands at 105 k-points) on 16 vCPUs (AMD EPYC), summing to 1.7 min.", "BoltzTraP2, band interpolation and Boltzmann transport, 2 runs (4 atoms, 9 bands): 5 s (50 irreducible k-points) and 5 s (105 irreducible k-points) on 4 vCPUs (AMD EPYC).", "Together these used 28 vCPU-minutes."]}}